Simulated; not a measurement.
{"formula": "Ta5Mn4P4", "space_group": "I4/m", "property": "electric field gradients and quadrupole couplings", "method": {"name": "r²SCAN", "program": "dft", "known_error": "In our tests on 74 crystals, none a known magnet or with a U, 83 quadrupole couplings lay typically 10% from the measured ones, but small ones can be far off, and in four salts with nearly degenerate d orbitals Fe's Mössbauer splittings were mostly 1.6 to 3 times too large."}, "notes": ["The gradients are for atoms at rest. Vzz is the tensor's principal value of largest size. A coupling is the size of eQVzz/h, for the isotope's tabulated quadrupole moment Q (Stone, IAEA, INDC(NDS)-0833, 2021). A site's number counts its element's sites in the structure's order.", "Spin–orbit coupling is left out, which can move the gradients at and beside Ta. In our tests it moved some heavy elements' by next to nothing, and Bi's in Bi₂Se₃ by over half.", "The remaining notes are on the crystal's structure and ground state.", "r²SCAN can give a metal moments that are too large, or that the real one lacks, and can choose the wrong order."], "caution": "Some of these results are doubtful; see the notes after them.", "values": {"sites": {"Ta1": {"Vzz_1e21_V_per_m2": -3.35, "asymmetry": 0.92, "isotope": "181Ta", "quadrupole_coupling_size_MHz": 257, "highest_NQR_line_MHz": 50.1}, "Ta2": {"Vzz_1e21_V_per_m2": -6.52, "asymmetry": 0.74, "isotope": "181Ta", "quadrupole_coupling_size_MHz": 500, "highest_NQR_line_MHz": 101}, "Mn": {"Vzz_1e21_V_per_m2": 1.37, "asymmetry": 0.44, "Vzz_axis": "at right angles to c", "isotope": "55Mn", "quadrupole_coupling_size_MHz": 10.9, "highest_NQR_line_MHz": 3.16}, "P": {"Vzz_1e21_V_per_m2": 2.05, "asymmetry": 0.43}}}, "structure": {"cell": {"a": 10.02, "c": 3.511}, "sites": [["Ta", "2a", 0, 0, 0], ["Ta", "8h", 0.301, 0.3709, 0], ["Mn", "8h", 0.1029, 0.5802, 0], ["P", "8h", 0.0575, 0.2524, 0]], "relaxed_in": "r²SCAN", "starting_structure": "a guess, made by putting other elements into another crystal's structure, and relaxing or resizing it with learned potentials"}, "ground_state": {"method": "r²SCAN", "program": "dft", "energy_above_hull_meV_per_atom": 21, "magnetic_order": "antiferromagnetic"}, "notes_on_the_results": {"notes": ["By Löwdin's projections, Mn's d orbitals hold 5.94 electrons, and dxy + dx²−y² − (dxz + dyz)/2 − dz² is +0.04, with z along the axis of Vzz. These counts move charge from anions to cations, so they compare only between sites with like neighbours, and to about 0.03 electron. A positive imbalance makes Vzz more positive, but uneven p orbitals, which aren't counted, often outweigh it.", "At Ta1, Ta2 and P, a coarser mesh of k-points may change the gradient by up to a quarter, or by 0.04 × 10²¹ V/m² where it is small.", "The gradients are those of the magnetic state, whose order, uneven filling of the orbitals or slight distortion can give a site a gradient or an asymmetry that the structure's symmetry forbids. Where it makes a site's atoms differ, the largest is given. Vzz runs from +0.99 to +1.37 at Mn, from −6.52 to +6.12 at Ta2 and from +1.92 to +2.05 at P. An NQR line leaves out the hyperfine field of that order, which would split it.", "Where the asymmetry is near 1, Vzz's sign and axis say little.", "The remaining notes are on the crystal's structure and ground state.", "In its magnetic order, a distortion strains the crystal by up to 0.5% and shifts atoms by up to 0.03 Å, which is averaged out in the structure that is given."]}, "run_times": {"this_property": ["r²SCAN single point with electric field gradients, 2 runs (26 atoms, spin-polarised): 99 s (160 k-points) and 3.2 min (300 k-points) on 16 vCPUs (AMD EPYC).", "r²SCAN single point (26 atoms, 300 k-points, spin-polarised): 3.4 min on 16 vCPUs (AMD EPYC).", "Together these used 2.2 vCPU-hours."]}}